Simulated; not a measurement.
{"title": "A matched pair for the selective deposition of HfO₂: HfCp(NMe₂)₃, with CF₃COOH as the inhibitor, on Ru(0001) and on HfO₂", "precursor": "HfCp(NMe₂)₃ [(cyclopentadienyl)tris(dimethylamido)hafnium]", "inhibitor": "CF₃COOH [trifluoroacetic acid]", "co-reactant": "H₂O [water]", "series": ["Selective deposition: HfCp(NMe₂)₃ [(cyclopentadienyl)tris(dimethylamido)hafnium], after each inhibitor, on two surfaces. The first is bare Ru(0001), and the second is amorphous HfO₂ with 6.7 OH per nm²"], "method": "Plane-wave PAW DFT, on periodic slabs. Learned potentials quenched any glass and proposed the poses and paths, and r²SCAN+rVV10 refined the lowest, so it gives the structures, bond lengths and charges. The other functionals' energies are single points on those structures, with hybrids only where the slab has a gap. A lower pose or path may exist, and only a few sorts of first reaction were searched. On a layer those were up to three sorts at what is left of the surface, and one attack on the inhibitor.", "known_errors": "Such calculations failed our test of whether they predict a measured selectivity. A kinetic rule, which we fixed beforehand, turned their energies into a call of growth on one surface, on the other, or with no selectivity. It was right for 22 of 50 published cases (44%), where always saying “no selectivity” is right for 25. Of the 25 selective cases it got 6 and had 3 backwards, and it called 9 of the other 25 selective. Where all the functionals agreed it was right for 19 of 38. On 24 further cases it got 11, as does that same guess. This tests the slabs, the energies and that rule together, and says nothing of any one energy's accuracy. The simpler comparisons of rates that are given here weren't tested themselves, and neither they nor the methods' agreement should be read as a forecast of whether or where a film grows. Each surface is one small, ideal patch, which is taken to stay as it is. A rate is that of the most reactive site that was found, however scarce, so a face with few such sites can seem as reactive as one with many. Steps, grain boundaries, dirt, later reactions, the precursor's decomposition in the gas and the growth of nuclei are left out, so a ratio of first steps' rates isn't a film's selectivity. This method's transition states missed our check against measurements: r²SCAN+rVV10 put 18 of 19, mostly of small molecules on silicon and metals, lower against the gas than experiments do, and was off by 0.38 eV on average (76% of their mean size, or 3.7 decades in a rate at 250 °C), and rev-vdW-DF2 by 0.30 eV (59%). A second check judged r²SCAN+rVV10's mean errors by pass marks that we fixed beforehand. Its measurements are mostly of small molecules, and its desorptions mostly of weakly bound ones, near 200 K. The 55 free-energy barriers to desorption from metals were 22% off, mostly too high, which passes, but is no better than guessing one value for all (rev-vdW-DF2 was 30% off, mostly too low, and misses). Without Au and Ag r²SCAN+rVV10's error is 32%, which would miss. The 31 on bare oxides and graphite were 18% off, which passes (rev-vdW-DF2 was 29% off, and misses). The 20 prefactors of desorption were 1.5 decades off, mostly too high, which only just passes, but is no better than guessing one value for all. The 16 free-energy barriers to a first reaction on metals were 26% off, mostly too low, which misses (rev-vdW-DF2 was 26% off, mostly too low, and misses). The 14 free-energy barriers to a layer's decomposition on metals were 51% off, mostly too high, which misses, and is no better than guessing one value for all (rev-vdW-DF2 was 50% off, and misses). The worst was four times too high, in a perfect layer that left its fragments no free site, and 3 more layers gave no value. The 10 chances that a precursor reacts at a collision were 4.2 decades off, too high in 8, which misses, and is no better than guessing one value for all (rev-vdW-DF2 was 4.0 decades off, too high in 8, and misses). About half of those references are our estimates from the dose that saturates a face, whereas the calculation is for its best site. The 12 chances that H₂ or CH₄ reacts at a collision with a metal were 1.6 decades off, too high in 12, which passes (rev-vdW-DF2 was 1.0 decades off, too high in 10, and passes). The 43 full layers' densities were 27% off, which misses. On metals the outcome was right for 42 of 43 molecules that react on heating, and 18 of 27 that leave whole, which misses. Another 5 of its slowest cases hadn't ended. No rate was checked for a precursor of Mo, Ru or Hf, on a native oxide, or for any precursor on a layer.", "definitions": "Energies are electronic ones, in eV, with no zero-point term. A binding energy, a top and a reaction energy count from the surface and the molecule apart, and are negative where they lie lower. A reaction's top is its highest saddle, or what stands in for one, and its products may lie higher still. Its barrier is that top above the whole molecule's bound state, as it's given. No barrier was searched between that state and the gas or a path's start, so the desorption barrier is taken as the binding's size. A reaction's values are those of the site where its path was followed, and its product may lie lower at another. A table of the fastest reaction's rates takes each method's own fastest at each temperature. But on a layer each reaction's way in from the gas was followed too, and gives the top where it's the harder step. A layer's loss counts from the intact layer, with any co-reactant apart. It's that of one of the better-held molecules, so a weaker one may go sooner, and the last ones later. A method that has no value for it is given r²SCAN+rVV10's in the fates. Those and the uptakes are a freshly dosed layer's, before any co-reactant. A star marks what is bound to the surface, and ·H a molecule or ligand that has taken up a hydrogen.", "rates": {"about": "Rates are by transition-state theory, from each named method's energies on r²SCAN+rVV10's structures, with a value for each temperature. The spread is the range of the methods' logarithms. rev-vdW-DF2 and optB88-vdW are close kin, so their agreement shows little. Gases are ideal, with their translation, rigid rotation, symmetry number and spin. Calculated vibrations are r²SCAN+rVV10's harmonic ones, of the whole molecule and of the surface's light atoms that it engages. A small imaginary one counts as real, and any under 50 cm⁻¹ is raised to that. Estimated vibrations come from a rule of ours, which turns a gas's rigid motions into soft vibrations and is fitted to calculated ones, so their prefactors are only typical ones. On 919 calculated states, most of them outside that fit, it misses the free energy's thermal part by 12% on average (about 13-fold in a rate at 280 °C), and by far more with bulky ligands, so it's shifted to match a like calculated state where there is one. For a bulky precursor that is bonded or reacting on an insulator's layer, that shift instead comes from fits of ours to how tightly its structure is held, made on about 4,000 calculated states. With each face left out in turn, they miss those states' thermal part by 5% on average (about threefold in a rate at 250 °C). They're less sure in the most crowded states, and at a top that is no saddle. On a conductor's layer the same fits are used, and are less sure, since they were made on insulators. They're corrected there by half of their mean miss on the clean face, for that precursor or else for others. Every site is taken to cover 0.2 nm², to match the calculated one, to ignore its neighbours and to trap each molecule that strikes it while it's empty. Desorption follows from that by detailed balance. “At once” marks a constant over kT/h, about 10¹³ s⁻¹, where this theory fails and no spread is given. A reaction's rate is how fast an unreacted site is converted for good, if that were its only reaction. A product can fall back until its by-product leaves, or until a further step uses it up, which is assumed to take a second. Only the time that a site spends unreacted is counted, so a rate can exceed that step's. A reaction with no barrier, whose product lies below the bound molecule, is taken straight from the gas, with no wait as that molecule, so its rate is an upper limit. A layer's group that leaves as a molecule counts as lost only once it's in the gas. An H atom that splits off an arriving molecule on a metal is assumed not to return. The rate includes the wait for a molecule, so it can't exceed the collisions, and methods that all reach that limit may still differ on the barrier. Tunnelling, other conformers and a weakly bound molecule's free gliding are left out, so the spread isn't the whole error. These are single steps on an ideal face, and not rates of growth.", "celsius": [150, 250, 350], "pressures_Pa": {"precursor": 10, "inhibitor": 100, "co-reactant": 100}}, "surfaces": {"Ru(0001)": {"is": "bare Ru(0001)", "work_function_eV": {"r²SCAN+rVV10": 5.15}}, "HfO₂": {"is": "amorphous HfO₂ with 6.7 OH per nm²", "note": "This is one patch of 1.2 nm² of one glass, whose sites differ from each other and from other patches'.", "slab's_band_edges_from_the_vacuum_eV": {"r²SCAN+rVV10": {"highest_filled": -5.69, "lowest_empty": -1.4}, "HSE06-D3(BJ)": {"highest_filled": -6.39, "lowest_empty": -1.07}}}}, "precursor_on_the_clean_surfaces": {"HfO₂": {"cell": "1.19 nm², 105 atoms before the gas, 1×1 k-points and 540 eV", "doubts": ["Some of these results are doubtful; see the notes after them."], "whole_molecule": {"held_by": "1 bond between its Hf and the face's O, 1 bond between its N and the face's Hf and 1 hydrogen bond between its N and the face's H", "shortest_distances_Å": {"its Hf to the face's O": 2.12, "its N to the face's Hf": 2.43, "its N to the face's H": 1.7}, "its_most_stretched_bond": "Hf–N, by 14%", "bader_charge_of_the_bound_molecule_e": 0.07, "binding_energy_eV": {"r²SCAN+rVV10": -1.75, "rev-vdW-DF2": -1.42, "optB88-vdW": -1.76, "HSE06-D3(BJ)": -1.78, "ωB97M-V": -1.88, "spread": "0.46 eV (26%)"}, "vibrations": "calculated"}, "fastest_reaction_by_r²SCAN+rVV10_at_250_C": {"equation": "O–H* + HfCp(NMe₂)₃ → O–Hf(C₅H₅)(NMe₂)₂* + HNMe₂", "doubts": ["Some of these results are doubtful; see the notes after them."], "sort": "exchange of its NMe₂ with the face's O–H", "lengths_at_its_top_Å": {"O–H, parting": 1.12, "H–N, forming": 1.45, "Hf–O, forming": 2.11}, "reaction_energy_with_the_by_product_in_the_gas_eV": {"r²SCAN+rVV10": -1.68, "rev-vdW-DF2": -1.4, "optB88-vdW": -1.63, "HSE06-D3(BJ)": -1.87, "ωB97M-V": -1.83, "spread": "0.47 eV (28%)"}, "the_same_with_the_product_settled_to_a_lower_form_which_the_rates_do_not_use_eV": {"r²SCAN+rVV10": -1.89, "rev-vdW-DF2": -1.62, "optB88-vdW": -1.85, "HSE06-D3(BJ)": -2.09, "ωB97M-V": -2.02, "spread": "0.47 eV (25%)"}, "vibrations": "calculated", "log10_prefactor_per_second_at_250_C": 12.5, "notes_on_the_results": {"doubts": ["Another proposed path, which might be lower, came to nothing in DFT."]}}, "other_reactions": [{"equation": "HfCp(NMe₂)₃ → Hf(C₅H₅)(NMe₂)₂* + NMe₂*", "doubts": ["Some of these results are doubtful; see the notes after them."], "notes_on_the_results": {"doubts": ["No barrier was found.", "At 250 °C its product mostly falls back.", "Its path starts from a shallow minimum 1.08 eV above the bound molecule in r²SCAN+rVV10, so a molecule that has settled needs at least that much.", "On its path the molecule comes near its periodic image, so the values include that contact.", "Its reaction energy is that of a lower form of the product, to which no way was calculated."]}}, {"equation": "O–H* + HfCp(NMe₂)₃ → O–Hf(NMe₂)₃* + CpH", "doubts": ["Some of these results are doubtful; see the notes after them."], "r²SCAN+rVV10": {"reaction_energy_with_the_by_product_in_the_gas_eV": -0.36, "the_same_with_the_product_settled_to_a_lower_form_which_the_rates_do_not_use_eV": -1.19}, "notes_on_the_results": {"doubts": ["On its path the molecule comes near its periodic image, so the values include that contact."]}}], "notes_on_the_results": {"doubts": ["The face has rearranged under the bound molecule, in that 1 of its Hf–O bonds parted. The binding includes that, and no barrier to it was searched for."]}}}, "inhibitor_on_the_clean_surfaces": {"Ru(0001)": {"cell": "1.01 nm², 64 atoms before the gas, 3×3 k-points and 570 eV", "whole_molecule": {"held_by": "1 bond between its C and the face's Ru and 2 bonds between its O and the face's Ru", "shortest_distances_Å": {"its C to the face's Ru": 2.12, "its O to the face's Ru": 2.05}, "its_most_stretched_bond": "C–O, by 13%", "bader_charge_of_the_bound_molecule_e": -0.82, "binding_energy_eV": {"r²SCAN+rVV10": -1.41, "rev-vdW-DF2": -1.08, "optB88-vdW": -1.12, "spread": "0.33 eV (23%)"}, "vibrations": "calculated", "desorption": {"log10_prefactor_per_second_at_250_C": 18.3, "log10_rate_constant_per_second": {"r²SCAN+rVV10": [2.0, 5.2, 7.3], "rev-vdW-DF2": [6.0, 8.3, 9.9], "optB88-vdW": [5.5, 7.9]}}}, "fastest_reaction_by_r²SCAN+rVV10_at_250_C": {"equation": "CF₃COOH → O₂CCF₃* + H*", "doubts": ["Some of these results are doubtful; see the notes after them."], "sort": "scission of its O–H bond", "lengths_at_its_top_Å": {"O–H, parting": 1.38}, "bader_charge_of_the_gas's_atoms_at_its_end_e": -0.95, "reaction_energy_eV": {"r²SCAN+rVV10": -2.29, "rev-vdW-DF2": -1.94, "optB88-vdW": -1.97, "spread": "0.35 eV (15%)"}, "vibrations": "calculated", "log10_prefactor_per_second_at_250_C": 14.3, "notes_on_the_results": {"doubts": ["Its reaction energy is that of a lower form of the product, to which no way was calculated."]}}}, "HfO₂": {"cell": "1.19 nm², 105 atoms before the gas, 1×1 k-points and 570 eV", "whole_molecule": {"held_by": "1 bond between its O and the face's Hf and 1 hydrogen bond between its H and the face's O", "shortest_distances_Å": {"its O to the face's Hf": 2.6, "its H to the face's O": 1.41}, "its_most_stretched_bond": "O–H, by 11%", "bader_charge_of_the_bound_molecule_e": -0.1, "binding_energy_eV": {"r²SCAN+rVV10": -1.22, "rev-vdW-DF2": -1.0, "optB88-vdW": -1.17, "HSE06-D3(BJ)": -1.09, "ωB97M-V": -1.16, "spread": "0.22 eV (18%)"}, "vibrations": "calculated", "desorption": {"log10_prefactor_per_second_at_250_C": 18.2, "log10_rate_constant_per_second": {"r²SCAN+rVV10": [4.2, 6.9, 8.7], "rev-vdW-DF2": [6.9, 9.1, 10.5], "optB88-vdW": [4.8, 7.4, 9.1], "HSE06-D3(BJ)": [5.8, 8.2, 9.8], "ωB97M-V": [4.9, 9.2]}}}, "fastest_reaction_by_r²SCAN+rVV10_at_250_C": {"equation": "OH* + CF₃COOH → O₂CCF₃* + H₂O", "doubts": ["Some of these results are doubtful; see the notes after them."], "sort": "condensation of its O–H with the face's O–H group", "reaction_energy_with_the_by_product_in_the_gas_eV": {"r²SCAN+rVV10": -0.92, "rev-vdW-DF2": -0.78, "optB88-vdW": -0.88, "HSE06-D3(BJ)": -0.88, "ωB97M-V": -0.93, "spread": "0.15 eV (16%)"}, "vibrations": "calculated and estimated", "notes_on_the_results": {"doubts": ["No barrier was found on the path to its product, so its rate is an upper limit."]}}, "other_reactions": [{"equation": "CF₃COOH → O₂CCF₃* + H*", "r²SCAN+rVV10": {"reaction_energy_eV": -1.82}, "notes_on_the_results": {"doubts": ["No barrier was found.", "At 250 °C its product mostly falls back."]}}]}}, "inhibitor_layers": {"Ru(0001)": {"form": "a layer of C₂O₂F₃ from CF₃COOH, held by O–Ru bonds (CF₃COOH → C₂O₂F₃* + ½ H₂)", "molecules_in_the_cell": 10, "molecules_per_nm2": 6.3, "height_Å": 4.9, "bonds_to_the_face": {"O–Ru": {"for_each_molecule": 2.0, "mean_Å": 2.09}}, "share_of_the_face_hidden_from_above": 0.99, "widest_opening_from_above_Å": 0.3, "widest_opening_with_one_missing_Å": 2.1, "energy_of_adding_the_first_eV": {"r²SCAN+rVV10": -1.59, "rev-vdW-DF2": -1.36, "optB88-vdW": -1.47, "spread": "0.23 eV (14%)"}, "loss_by_heat": {"equation": "C₂F₃O₂* → C₂F₃O* + O*", "doubts": ["An acid's layer on a metal may also decompose by C–F scission, which wasn't searched, and so may go far sooner than this.", "Some of these results are doubtful; see the notes after them."], "reaction_energy_eV": {"r²SCAN+rVV10": 0.89, "rev-vdW-DF2": 0.87, "optB88-vdW": 0.9, "spread": "0.03 eV (3%)"}, "vibrations": "calculated and estimated", "log10_rate_of_crossing_its_top_per_molecule_per_second": {"r²SCAN+rVV10": [-2.6, 0.4, 2.5], "rev-vdW-DF2": [-1.4, 1.4, 3.3], "optB88-vdW": [-2.1, 0.8, 2.8], "spread": [1.2, 1.0, 0.8]}, "notes_on_the_results": {"doubts": ["By r²SCAN+rVV10 at 250 °C its product mostly falls back, so its rate of crossing is an upper limit on its decomposing by this path.", "In C₂F₃O₂* → C₂F₃O* + O* nothing was followed to the gas. Its products lie where the path ended, which may be far above their lowest places. So the molecule may decompose nearly as fast as it crosses that top.", "The layer is crowded, in that its weakest molecule gains 0.7 eV less than a lone one in r²SCAN+rVV10. Any one molecule's loss can relieve that, so a fast loss may only thin the layer."]}}, "loss_by_H₂O": {"equation": "C₂F₃O₂* + H₂O → CF₃COOH + OH*", "doubts": ["Some of these results are doubtful; see the notes after them."], "reaction_energy_with_the_by_product_in_the_gas_eV": {"r²SCAN+rVV10": 0.0, "rev-vdW-DF2": -0.53, "optB88-vdW": -0.33, "spread": "0.53 eV"}, "vibrations": "calculated", "log10_rate_per_molecule_per_second": {"r²SCAN+rVV10": [-1.1, 1.4, 1.8], "rev-vdW-DF2": [-0.5, 0.1, 0.3], "optB88-vdW": [-0.5, 0.2, 0.4], "spread": [0.6, 1.3, 1.5]}, "notes_on_the_results": {"doubts": ["The layer is crowded, in that its weakest molecule gains 0.7 eV less than a lone one in r²SCAN+rVV10. Any one molecule's loss can relieve that, so a fast loss may only thin the layer."]}}}, "HfO₂": {"form": "a layer of C₂O₂F₃ from CF₃COOH, held by O–Hf bonds, in place of some of the face's OH (CF₃COOH + OH* → C₂O₂F₃* + H₂O)", "molecules_in_the_cell": 5, "molecules_per_nm2": 4.2, "height_Å": 2.5, "bonds_to_the_face": {"O–Hf": {"for_each_molecule": 2.4, "mean_Å": 2.32}, "C–Hf": {"for_each_molecule": 0.2, "mean_Å": 2.66}}, "share_of_the_face_hidden_from_above": 0.78, "widest_opening_from_above_Å": 2.4, "widest_opening_with_one_missing_Å": 3.4, "face's_protons_left_in_the_cell": {"O–H": 3}, "energy_of_adding_the_first_eV": {"r²SCAN+rVV10": -0.93, "rev-vdW-DF2": -0.79, "optB88-vdW": -0.88, "HSE06-D3(BJ)": -0.88, "ωB97M-V": -0.93, "spread": "0.14 eV (15%)"}, "loss_by_heat": {"equation": "C₂F₃O₂* + H* → CF₃COOH", "doubts": ["Some of these results are doubtful; see the notes after them."], "reaction_energy_with_the_by_product_in_the_gas_eV": {"r²SCAN+rVV10": 1.73, "rev-vdW-DF2": 1.4, "optB88-vdW": 1.63, "HSE06-D3(BJ)": 1.5, "ωB97M-V": 1.59, "spread": "0.33 eV (19%)"}, "vibrations": "calculated", "log10_rate_per_molecule_per_second": {"r²SCAN+rVV10": [-3.3, -0.7], "rev-vdW-DF2": [-4.8, -1.5, 0.8], "optB88-vdW": [-5.0, -1.6, 0.7], "HSE06-D3(BJ)": [-6.3, -2.6, -0.2], "ωB97M-V": [-7.0, -3.2, -0.7]}, "notes_on_the_results": {"doubts": ["The layer is crowded, in that its weakest molecule gains 0.7 eV less than a lone one in r²SCAN+rVV10. Any one molecule's loss can relieve that, so a fast loss may only thin the layer."]}}, "loss_by_H₂O": {"equation": "C₂F₃O₂* + H₂O → CF₃COOH + OH*", "doubts": ["Some of these results are doubtful; see the notes after them."], "reaction_energy_with_the_by_product_in_the_gas_eV": {"r²SCAN+rVV10": 1.21, "rev-vdW-DF2": 0.92, "optB88-vdW": 1.06, "HSE06-D3(BJ)": 1.04, "ωB97M-V": 1.2, "spread": "0.29 eV (24%)"}, "vibrations": "calculated", "log10_rate_per_molecule_per_second": {"r²SCAN+rVV10": [-9.4, -4.1, -2.0], "rev-vdW-DF2": [-5.5, -3.3, -2.5], "optB88-vdW": [-6.8, -2.8, -1.9], "HSE06-D3(BJ)": [-6.8, -4.1, -3.2], "ωB97M-V": [-9.5, -4.2, -2.3], "spread": [4.0, 1.4, 1.3]}, "notes_on_the_results": {"doubts": ["A stretch of its way has no located saddle, and a higher one may lie there.", "The energy of C₂F₃O₂* + H₂O → CF₃COOH + OH* with its by-product in the gas is that of the settled product, which is taken to form as that leaves. No barrier to its settling was searched for, so the rate is an upper limit.", "The layer is crowded, in that its weakest molecule gains 0.7 eV less than a lone one in r²SCAN+rVV10. Any one molecule's loss can relieve that, so a fast loss may only thin the layer."]}}}}, "precursor_on_a_full_layer": {"Ru(0001)": {"note": "These take the layer as given, though r²SCAN+rVV10 doesn't show it to stay at 250 or 350 °C.", "cell": "1.57 nm², with 170 atoms in the slab and its layer, 2×2 k-points and a cutoff of 570 eV", "doubts": ["Some of these results are doubtful; see the notes after them."], "whole_molecule": {"held_by": "the charge that it has traded with the surface, with no bond or hydrogen bond, going by distances", "shortest_distances_Å": {"its H to an inhibitor's F": 2.48}, "height_of_its_Hf_above_the_undisturbed_layer's_highest_heavy_atom_Å": 4.1, "bader_charge_of_the_bound_molecule_e": 0.42, "binding_energy_eV": {"r²SCAN+rVV10": -0.9, "rev-vdW-DF2": -0.77, "optB88-vdW": -1.1, "spread": "0.33 eV (37%)"}, "vibrations": "estimated", "desorption": {"log10_prefactor_per_second_at_250_C": 19.1, "log10_rate_constant_per_second": {"r²SCAN+rVV10": [9.7, 11.5, 12.7], "rev-vdW-DF2": [11.3, 12.8, "at once"], "optB88-vdW": [7.4, 11.1]}}}, "notes_on_the_results": {"doubts": ["The bound precursor is partly or wholly an ion, with no bond to the face or the layer. Such ions repel, so this binding holds only for about one to a cell, and doesn't show that they would fill the sites. No hybrid checked that transfer of charge, which semilocal functionals tend to overstate."]}}, "HfO₂": {"cell": "1.19 nm², with 130 atoms in the slab and its layer, 1×1 k-points and a cutoff of 570 eV", "not_searched": ["The clean face's reaction O–H* + HfCp(NMe₂)₃ → O–Hf(NMe₂)₃* + CpH wasn't searched here.", "The clean face's reaction HfCp(NMe₂)₃ → Hf(C₅H₅)(NMe₂)₂* + NMe₂* wasn't searched here."], "whole_molecule": {"held_by": "no bond or hydrogen bond, going by distances", "shortest_distances_Å": {"its H to the face's H": 1.9}, "height_of_its_Hf_above_the_undisturbed_layer's_highest_heavy_atom_Å": 1.8, "bader_charge_of_the_bound_molecule_e": 0.07, "binding_energy_eV": {"r²SCAN+rVV10": -0.76, "rev-vdW-DF2": -0.55, "optB88-vdW": -0.99, "HSE06-D3(BJ)": -0.6, "ωB97M-V": -0.79, "spread": "0.44 eV (58%)"}, "vibrations": "estimated", "desorption": {"log10_prefactor_per_second_at_250_C": 19.1, "log10_rate_constant_per_second": {"r²SCAN+rVV10": [11.4, 12.9, "at once"], "rev-vdW-DF2": ["at once", "at once", "at once"], "optB88-vdW": [8.6, 10.6, 12.0], "HSE06-D3(BJ)": ["at once", "at once", "at once"], "ωB97M-V": [11.0, 12.6, "at once"]}}}, "fastest_reaction_by_r²SCAN+rVV10_at_250_C": {"equation": "[C₂F₃O₂]* + HfCp(NMe₂)₃ → NMe₂* + [C₂F₃O₂]Hf(C₅H₅)(NMe₂)₂*, where the inhibitor's group is in square brackets", "doubts": ["Some of these results are doubtful; see the notes after them."], "sort": "an attack at the O that anchors the inhibitor, with a ligand going to the face's Hf", "lengths_at_its_top_Å": {"Hf–N, parting": 2.37, "Hf–O, forming": 2.69, "N–Hf, forming": 2.37}, "reaction_energy_eV": {"r²SCAN+rVV10": -0.31, "rev-vdW-DF2": -0.06, "optB88-vdW": -0.61, "HSE06-D3(BJ)": -0.06, "ωB97M-V": -0.39, "spread": "0.55 eV (177%)"}, "vibrations": "estimated", "log10_prefactor_per_second_at_250_C": 9.3, "notes_on_the_results": {"doubts": ["By r²SCAN+rVV10 at 250 °C its product mostly falls back, so its rate rests on the assumed further step, and would be higher if that is quicker.", "Its saddle wasn't followed down to the reactants and the products.", "Its saddle is so flat that the precursor's and the reacting atoms' vibrations show no unstable mode, so it may be only a shoulder."]}}, "other_reactions": [{"equation": "O–H* + HfCp(NMe₂)₃ → O–Hf(C₅H₅)(NMe₂)₂* + HNMe₂", "doubts": ["Some of these results are doubtful; see the notes after them."], "r²SCAN+rVV10": {"reaction_energy_with_the_by_product_in_the_gas_eV": 0.09}, "notes_on_the_results": {"doubts": ["Its saddle wasn't followed down to the reactants and the products.", "The search drew one of the face's own O atoms 2.0 Å up in the products, and the energies include that. No barrier to that was calculated.", "Other bonds changed too, or an inhibitor was pushed up, and the energies include that."]}}]}}, "precursor_on_a_layer_with_one_molecule_missing": {"Ru(0001)": {"note": "These take the layer as given, though r²SCAN+rVV10 doesn't show it to stay at 250 or 350 °C.", "cell": "1.57 nm², with 163 atoms in the slab and its layer, 2×2 k-points and a cutoff of 570 eV", "doubts": ["Some of these results are doubtful; see the notes after them."], "whole_molecule": {"held_by": "the charge that it has traded with the surface, with no bond or hydrogen bond, going by distances", "shortest_distances_Å": {"its H to an inhibitor's F": 2.39}, "height_of_its_Hf_above_the_undisturbed_layer's_highest_heavy_atom_Å": 3.5, "bader_charge_of_the_bound_molecule_e": 0.41, "binding_energy_eV": {"r²SCAN+rVV10": -0.93, "rev-vdW-DF2": -0.78, "optB88-vdW": -1.15, "spread": "0.37 eV (40%)"}, "vibrations": "estimated", "desorption": {"log10_prefactor_per_second_at_250_C": 19.1, "log10_rate_constant_per_second": {"r²SCAN+rVV10": [9.4, 11.3, 12.5], "rev-vdW-DF2": [11.1, 12.7, "at once"], "optB88-vdW": [6.8, 9.1, 10.7], "spread": [4.3, 3.6, null]}}}, "fastest_reaction_by_r²SCAN+rVV10_at_250_C": {"equation": "HfCp(NMe₂)₃ → C₁₁H₂₂HfN₃* + H*, by C–H scission", "doubts": ["Some of these results are doubtful; see the notes after them."], "sort": "scission of one of its C–H bonds", "lengths_at_its_top_Å": {"C–H, parting": 1.55}, "reaction_energy_eV": {"r²SCAN+rVV10": -1.2, "rev-vdW-DF2": -0.95, "optB88-vdW": -1.32, "spread": "0.37 eV (31%)"}, "vibrations": "estimated", "log10_prefactor_per_second_at_250_C": 10.4, "notes_on_the_results": {"doubts": ["Its product has a HfC₁₁H₂₂N₃ with no bond to the face or the layer. Whether that would stay wasn't calculated."]}}, "other_reactions": [{"equation": "HfCp(NMe₂)₃ → Hf(C₅H₅)(NMe₂)₂* + NMe₂*", "doubts": ["Some of these results are doubtful; see the notes after them."], "r²SCAN+rVV10": {"reaction_energy_eV": 0.71}, "notes_on_the_results": {"doubts": ["At 250 °C its product mostly falls back.", "Its saddle wasn't followed down to the reactants and the products.", "The search moved inhibitors by up to 2.1 Å across the face, and the energies include that. No barrier to those moves was calculated, so the layer may block more than this shows."]}}], "notes_on_the_results": {"doubts": ["The bound precursor is partly or wholly an ion, with no bond to the face or the layer. Such ions repel, so this binding holds only for about one to a cell, and doesn't show that they would fill the sites. No hybrid checked that transfer of charge, which semilocal functionals tend to overstate."]}}}, "run_times": {"about": "Measured hours of all the calculations that this pair draws on, most of which other records share. A card is a GPU.", "programs": ["dft", "dft", "PET-MAD-S 1.6.0", "dft-python", "simple-dftd3 1.7"], "r²SCAN+rVV10": {"core_hours": 2445.74, "card_hours": 0.13}, "rev-vdW-DF2": {"core_hours": 291.5}, "optB88-vdW": {"core_hours": 351.91}, "HSE06-D3(BJ)": {"core_hours": 135.92, "card_hours": 0.2}, "ωB97M-V": {"core_hours": 348.89, "card_hours": 0.45}, "searches, and other runs": {"core_hours": 1040.9, "card_hours": 0.4}}}